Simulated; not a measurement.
{"formula": "GaSb", "space_group": "F-43m", "property": "vacancy", "of": {"defect": "Sb vacancy", "ends_as": "Ga on Sb's site beside a vacancy of Ga", "charge": 0}, "method": {"name": "r²SCAN+rVV10 supercell, relaxed in a fixed cell", "program": "dft", "known_error": "In 25 pure metals the vacancy's energy was 0.3 eV from the measured one on average and up to 1.1 eV off, and five vacancies other than O's in compounds with a gap were 0.2 to 1.1 eV too low; no alloy or metallic compound was checked, and of magnetic compounds only two oxides, whose O vacancies were 0.3 and 0.9 eV too high."}, "notes": ["It is in a supercell of 64 atoms that repeats every 12.2 Å.", "In the compound the chemical potential of Sb is at most its element's, and wherever it is lower, the vacancy costs less by as much.", "This functional tends to spread holes that may really be localised, with a distortion and a deep level, and no starting structure was made to localise one.", "Only the neutral defect was calculated, though in a crystal with a gap a charged one may cost less.", "The values leave out spin–orbit coupling.", "The remaining notes are on the crystal's structure and ground state.", "Without spin–orbit coupling, a narrow gap in r²SCAN+rVV10 of a compound of Sb, Te, Hg or Tl can be too wide as well as too narrow.", "With spin–orbit coupling a gap in r²SCAN+rVV10 is usually too narrow, so it needn't be nearer the real one than the gap without."], "values": {"formation_energy_with_its_atom_put_in_its_element_eV": 2.72, "the_same_with_no_atom_moved_eV": 3.73, "element_as": "rhombohedral Sb (space group R-3m)", "change_of_net_moment_muB": null}, "structure": {"cell": {"a": 6.104}, "sites": [["Ga", "4a", 0, 0, 0], ["Sb", "4c", 0.25, 0.25, 0.25]], "relaxed_in": "r²SCAN+rVV10", "starting_structure": "a calculated one from the Materials Project"}, "ground_state": {"method": "r²SCAN+rVV10", "program": "dft", "energy_above_hull_meV_per_atom": 0, "magnetic_order": "none"}, "notes_on_the_results": {"notes": ["Relaxing moves the nearest atoms: 4 Ga by 0.11 to 2.35 Å inwards. One Ga atom moves into the empty site and leaves its own, so the defect is an antisite beside a vacancy of Ga. The distances that shorten by 0.4 Å or more, to under 3.6 Å, are 3 Ga–Ga from 4.32 to 2.46 Å.", "It has no moment in this cell, where both spins share an odd number of electrons equally, though a lone vacancy would have at least one unpaired. The crystal's gap in r²SCAN+rVV10 is 0.51 eV, and the vacancy leaves 3.0 holes in the valence band or near it. Its filled levels lie in the valence band or near it, so any electrons that it frees have gone there. Electrons or holes crowd the band of so small a cell, and an estimate of that, 0.43 eV, has been taken off the energy. Even so, the vacancy's energy can lie 0.5 eV from a lone one's.", "A learned potential (PET-OMat) gave DFT its first guess. It also pushed the atoms around this vacancy to look for other minima, and the lowest that it reached in that way led DFT to the form that counts. Such a search can miss a still lower one. Also relaxed: the same site from its first guess, 0.58 eV higher (its largest move is Ga's 0.37 Å)."]}, "run_times": {"this_property": ["The learned potential PET-OMat, relaxations of a supercell with a vacancy (63 atoms, 1 defect position): 28 s on 16 vCPUs (Intel Xeon).", "r²SCAN+rVV10 relaxation in a fixed cell, 4 runs (2×2×2 k-mesh): from 2.5 min (63 atoms, 4 steps) to 8.9 min (63 atoms, 9 steps) on 16 vCPUs, summing to 19 min.", "r²SCAN+rVV10 single point, 8 runs (63 atoms): from 35 s (2×2×2 k-mesh) to 4.7 min (2×2×2 k-mesh, spin-polarised) on 16 vCPUs, summing to 22 min.", "r²SCAN+rVV10 single point, 2 runs (2 atoms): 2 s (256 k-points) and 3 s (864 k-points) on 4 vCPUs (Intel Xeon).", "Together these used 11 vCPU-hours.", "Its runs, timed or not, include those on the perfect crystal, but not any shared ones behind its element's energy."]}}